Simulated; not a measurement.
{"formula": "GaAsO4", "space_group": "P3_121", "property": "point defect", "of": {"defect": "Ga on As's site"}, "method": {"name": "HSE06 supercell at one k-point, with the atoms held where r²SCAN left them after a search in PBEsol, and corrected for its size", "program": "VASP 6.6.1, with our DFT code for the band gap and the permittivities, and pydefect 0.10.1 for the correction", "known_error": "This sort of defect wasn't checked systematically, but donors' levels deeper than 0.1 eV were 0.3 eV from measured ones on average, and anion vacancies' 0.5 eV."}, "notes": ["Charges from +4 to −2 were calculated, in a supercell of 72 atoms whose images lie 10.0 Å apart. There, at one mean-value k-point, away from Γ, VASP relaxed 26 defect structures with PBEsol, and then, with r²SCAN, the best at each charge that the defect held. A relaxation stops, often at its first step in the second functional, once it is predicted to gain under 4 meV more in the first or 8 meV in the second, and that gain is counted. One that runs out of steps may have up to 50 meV left. The size correction (after Kumagai and Oba) uses a static permittivity of 5.9 to 6.0 by axis.", "The remaining notes are on the crystal's structure and ground state.", "The gap in r²SCAN is typically 20 to 30% too narrow, by our tests."], "caution": "Some of these results are doubtful; see the notes after them.", "structure": {"cell": {"a": 4.999, "c": 11.439}, "sites": [["Ga", "3a", 0.451, 0, "1/3"], ["As", "3b", 0.4491, 0, "5/6"], ["O", "6c", 0.0801, 0.6825, 0.2836], ["O", "6c", 0.1014, 0.7044, 0.7949]], "relaxed_in": "r²SCAN", "starting_structure": "a measured one from the Crystallography Open Database"}, "values": {"host_band_gap_eV": 5.41, "stable_charges": null, "transition_levels": [{"charges": "+3/+1", "above_valence_band_eV": null, "below_conduction_band_eV": null}, {"charges": "+1/-1", "above_valence_band_eV": null, "below_conduction_band_eV": null}, {"charges": "-1/-2", "above_valence_band_eV": 3.17, "below_conduction_band_eV": 2.24}]}, "ground_state": {"method": "r²SCAN", "program": "our DFT code", "energy_above_hull_meV_per_atom": 0, "magnetic_order": "none"}, "notes_on_the_results": {"notes": ["VASP then ran HSE06 on seven of the defect's structures and on the perfect cell, with the atoms held. Those are the states that were stable in r²SCAN or might become so, and the hybrid hasn't tested any other charge. The valence-band top is the perfect cell's highest level, moved by r²SCAN's step from its k-point to the true top, and the gap of 5.4 eV is HSE06's by our DFT code.", "The study in r²SCAN has these doubts. The closed shell at a charge of +2 came out unstable beside a stable open one, from whose structure it wasn't started. So a lower form or spin of it may have been missed, and its energy and levels aren't settled. The closed shell at a charge of 0 came out unstable beside a stable open one, from whose structure it wasn't started. So a lower form or spin of it may have been missed, and its energy and levels aren't settled. The hybrid ran only on its structures, so a level beside a charge of +2 and 0 isn't settled here either.", "As the Fermi level rises through the gap, the defect's charge seems to go from +3 to +1, then −1, then −2. (+3/+1) isn't settled, and came out 1.36 eV above the valence-band top and 4.04 eV below the conduction-band bottom. It takes more than one electron at once (negative U), and there the charge +2 lies 1.03 eV higher. (+1/−1) isn't settled, and came out 2.12 eV above the valence-band top and 3.28 eV below the conduction-band bottom. It takes more than one electron at once (negative U), and there the charge 0 lies 0.50 eV higher. (−1/−2) lies 3.17 eV above the valence-band top and 2.24 eV below the conduction-band bottom.", "Counting from the valence-band top, the study from r²SCAN's energies, in the same gap, has (+3/+1) at 1.36 eV; (+1/−1) at 1.92 eV; (−1/−2) at 3.25 eV. Not all of that study's levels are settled.", "At a charge of −2, it has 4 O at 1.84 Å, where As had 4 O at 1.68 Å. At a charge of −1, with one unpaired electron and 93% of the atoms' spin on two O, it has 4 O at 1.79 to 1.88 Å, where As had 4 O at 1.68 Å, and lies 0.4 Å off the site. At a charge of +1, with one unpaired electron and 97% of the atoms' spin on two O, it has 4 O at 1.77 to 2.08 Å, where As had 4 O at 1.68 Å (of which 1 O is now 2.73 Å away), and lies 1.2 Å off the site, and one O atom has moved 2.3 Å off its site. At a charge of +3, with one unpaired electron and 92% of the atoms' spin on two O, it has 5 O at 1.79 to 2.07 Å, where As had 4 O at 1.68 Å (of which 2 O are now 2.99 to 3.68 Å away), and lies 2.3 Å off the site, and one O atom has moved 2.5 Å off its site.", "At a charge of +1, HSE06 leaves a force of 1.7 eV/Å, net of any in the perfect cell, on an atom, so that state might gain up to some tenths of an eV by relaxing.", "At a charge of +3 it has moved so far that it is really an interstitial beside a vacancy. Only the nearest neighbours are listed, so longer bonds may be left out.", "HSE06 often makes so wide a gap too narrow, by a few tenths of an eV or, in the widest, by over 2 eV, so levels may lie further from one edge or both than is given, and one just inside the true gap may be missed."]}, "run_times": {"this_property": ["Our DFT code, r²SCAN single point (18 atoms, 50 k-points): 8 s on 4 vCPUs (AMD EPYC 9R45).", "Our DFT code, HSE06 single point (18 atoms, 36 k-points): 29 s on 16 vCPUs (AMD EPYC).", "Our DFT code, r²SCAN single point with band energies (18 atoms, 72 k-points, bands at 4 k-points): 12 s on 4 vCPUs (Intel Xeon 6975P-C).", "Our DFT code, r²SCAN DFPT Γ-point phonons, permittivity and Born charges with their ground state (18 atoms, 50 k-points, further k-points of its own for the field's response): 1.8 min on 4 vCPUs (Intel Xeon 6975P-C).", "pydefect, finite-size charge corrections, 35 runs: 2 to 3 s each on 4 vCPUs, summing to 82 s.", "Its runs, timed or not, include those on the perfect crystal, and the semilocal search for the defect's structures."]}}